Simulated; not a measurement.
{"formula": "CaPtGeO6", "space_group": "P-31c", "property": "orbital make-up of the electronic states", "method": {"name": "r²SCAN, with Löwdin's projections of the states", "program": "our DFT code", "known_error": "In our tests on 61 crystals, our DFT code and VASP agreed within 0.05 eV on a centre and 1 point on a share nine times in ten, but another choice of orbitals often changes a share by 10 to 60% of itself, and typically moves a centre by 0.1 eV, or by 0.3 for an early metal's d and 0.7 for a metal's p."}, "notes": ["Our DFT code projects the states on free atoms' orbitals, made orthogonal by Löwdin's method, and our own script averages over energy, so counts and shares are approximate.", "A shell's centre is the mean energy of the middle 80% of its filled states, over all its element's atoms, and its marks are the means around their 10% and 90% points. Its count includes its share of the bonds, so a formally empty shell has one too.", "What a shell has below the lowest energy that is counted, as in the 2s bands of N, O and F, is left out, so its count can be short.", "Energies are from the valence-band top, and states are counted down to −12 eV, or −17 for Ge 4s. A shell may have gaps between its marks, so its centre is a mean and needn't be a level. Weight in a distant band can pull a mark far out, and the centre too.", "The shares of the highest filled and the lowest empty state are means over any states that are degenerate with them. Those within 0.3 eV can differ, since a flatter band nearby can outweigh that state.", "The rest of the states lies in shells that aren't named, such as most elements' outer s, or in no orbital, as between the atoms. Most metals' empty p shells aren't projected on, so their neighbours' counts and shares take in part of that weight.", "The empty d shell of Ca is projected on for the shares, and not for the counts.", "The d shell of Ca is wide enough to take in part of the neighbours' states, so its weight in the filled states can be too high.", "These states are calculated without spin–orbit coupling, which would split Pt 5d, and could mix or swap the make-up of the band edges.", "The remaining notes are on the crystal's structure and ground state.", "With spin–orbit coupling a gap in r²SCAN is usually too narrow, so it needn't be nearer the real one than the gap without.", "The magnetic orders were compared without spin–orbit coupling, which is strong on Pt, and can change which is lowest.", "r²SCAN can choose the wrong magnetic order, or give one to a crystal that really has none."], "caution": "The crystal's structure or ground state is in some doubt; see the notes after the results.", "values": {"filled_shells": {"Pt 5d": {"electrons_per_atom": 7.2, "centre_eV": -4.78, "lower_mark_eV": -6.9, "upper_mark_eV": -0.6}, "Ge 4s": {"electrons_per_atom": 0.6, "centre_eV": -7.35, "lower_mark_eV": -8.2, "upper_mark_eV": -3.9}, "Ge 4p": {"electrons_per_atom": 0.9, "centre_eV": -4.79, "lower_mark_eV": -6.8, "upper_mark_eV": -2.1}, "O 2p": {"electrons_per_atom": 4.9, "centre_eV": -2.96, "lower_mark_eV": -6.4, "upper_mark_eV": -0.8}}, "shares_within_0.3_eV_of_the_valence_band_top_percent": {"O 2p": 59, "Pt 5d": 35, "Ca 3d": 2, "Ge 4p": 1, "the rest": 3}, "shares_within_0.3_eV_of_the_conduction_band_bottom_percent": {"O 2p": 69, "Pt 5d": 27, "Ca 3d": 1, "Ge 4p": 1, "the rest": 2}, "shares_of_the_highest_filled_state_percent": {"O 2p": 58, "Pt 5d": 36, "Ca 3d": 2, "the rest": 4}, "shares_of_the_lowest_empty_state_percent": {"O 2p": 65, "Pt 5d": 30, "Ca 3d": 2, "Ge 4p": 2, "the rest": 2}}, "structure": {"cell": {"a": 5.067, "c": 10.054}, "sites": [["Ca", "2b", 0, 0, 0], ["Pt", "2c", "1/3", "2/3", 0.25], ["Ge", "2d", "2/3", "1/3", 0.25], ["O", "12i", 0.0089, 0.3682, 0.6469]], "relaxed_in": "r²SCAN", "starting_structure": "a calculated one from the Alexandria database"}, "ground_state": {"method": "r²SCAN", "program": "our DFT code", "energy_above_hull_meV_per_atom": 99, "magnetic_order": "antiferromagnetic"}, "notes_on_the_results": {"notes": ["The remaining notes are on the crystal's structure and ground state.", "Without a U, the gap in r²SCAN of a compound with moments on an open d shell can be several times too narrow.", "By the formula's charges, its Pt has four 5d electrons, and in an octahedron spin–orbit coupling usually leaves such an ion with no moment (J = 0). So the real crystal may well have no moments on Pt, and no order of them. In our tests K₂OsBr₆ and Ba₂YIrO₆ kept their moments even with the coupling, though both are really non-magnetic (Warzanowski et al., doi:10.1103/PhysRevB.108.125120, 2023; and Hammerath et al., arXiv:1707.06027, 2017)."]}, "run_times": {"this_property": ["Our DFT code, r²SCAN single point with density of states, 2 runs (18 atoms, 147 k-points, 1,014-point k-mesh for the density of states, spin-polarised): 62 to 68 s each on 16 vCPUs (AMD EPYC).", "Of these, the runs added for the analysis of the shells (methods run: r²SCAN) used 17 vCPU-minutes.", "Of these, the runs added for the analysis of the band edges (methods run: r²SCAN) used 18 vCPU-minutes.", "A calculation may also rest on runs that weren't added for it."]}}